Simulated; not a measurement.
{"formula": "ScAg2In", "space_group": "Fm-3m", "property": "surface energy and work function", "of": {"face": "(1 1 0)", "termination": "ScAg2In, with ScAg2In at 2.38 Å beneath it as cut"}, "method": {"name": "r²SCAN on a slab", "program": "dft", "known_error": "In our r²SCAN tests, work functions were 0.2 eV too low on average and up to 0.7 (37 faces of 16 crystals), and five elements' mean surface energies within 21% of measurement; compounds' are untested."}, "notes": ["The surface stress is rough: in our test on one face of a metal, it went from 0.8 to 1.9 N/m with the mesh and the thickness.", "The cut breaks 12.5 Ag–Ag (3.37 Å), 12.5 Ag–In (2.92 Å), 12.5 Sc–Ag (2.92 Å) and 12.5 Sc–In (3.37 Å) bonds per nm², for the two new faces together.", "The slab is bare and stoichiometric. A learned potential (PET-OMat) chose its cut and starting positions, from which r²SCAN relaxed it. A reconstruction may have been missed, and no other thickness was tried."], "structure": {"cell": {"a": 6.74}, "sites": [["Sc", "4a", 0, 0, 0], ["Ag", "8c", 0.25, 0.25, 0.25], ["In", "4b", 0.5, 0.5, 0.5]], "relaxed_in": "r²SCAN", "starting_structure": "a measured one from the Crystallography Open Database", "slab": {"atoms": 28, "thickness_A": 16.7, "surface_cell": {"a": 4.77, "b": 6.74, "gamma": 90.0}}}, "values": {"surface_energy_J_per_m2": 1.18, "work_function_eV": 4.15, "tensile_surface_stress_averaged_over_directions_N_per_m": 1.7, "outer_atoms_move_out_from_slab_middle_A": {"Sc": -0.04, "Ag": 0.04, "In": 0.01}}, "ground_state": {"method": "r²SCAN", "program": "dft", "energy_above_hull_meV_per_atom": 0, "magnetic_order": "none"}, "run_times": {"this_property": ["The learned potential PET-OMat, first guess at the structure, which DFT may not use (4 atoms): 10 s on 4 vCPUs (Intel Xeon).", "The learned potential PET-OMat, screening and relaxations of candidate slabs, 3 runs (at most 112 atoms): from 37 s (1 face) to 68 s (8 faces) on 16 vCPUs, summing to 2.4 min.", "r²SCAN relaxation in a fixed cell (28 atoms, 48 k-points, cell with vacuum, 3 steps): 71 s on 4 vCPUs (Intel Xeon 6975P-C).", "r²SCAN relaxation in a fixed cell, 4 runs (cell with vacuum): from 14 s (16 atoms, 64 k-points, 5 steps) to 68 s (40 atoms, 32 k-points, 5 steps) on 16 vCPUs (AMD EPYC), summing to 2.4 min.", "r²SCAN single point, 6 runs: from 17 s (16 atoms, 144 k-points, cell with vacuum) to 73 s (40 atoms, 72 k-points, cell with vacuum) on 16 vCPUs (AMD EPYC), summing to 4.1 min.", "r²SCAN single point, 4 runs: from 31 s (4 atoms, 2,448 k-points) to 3.6 min (8 atoms, 1,428 k-points) on 4 vCPUs, summing to 6.2 min.", "Together these used 2.9 vCPU-hours.", "These runs were for 5 cuts of its faces together."]}}